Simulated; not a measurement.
{"formula": "MgSnO3", "space_group": "R3c", "property": "surface energy and band edges", "of": {"face": "(1 0 -1 4)", "terminations": ["half a plane of O, with O at 0.81 Å and Mg at 1.18 Å beneath it as cut", "half a plane of O, with O at 0.86 Å and Sn at 1.14 Å beneath it as cut"]}, "method": {"name": "r²SCAN on a slab", "program": "dft"}, "notes": ["The cut leaves half of one plane on each side, and a face that ends in a whole plane can have very different values.", "The cut breaks 10.0 Mg–O (2.04 to 2.18 Å) and 10.0 Sn–O (2.03 to 2.13 Å) bonds per nm², for the two new faces together.", "The slab's two sides differ, so its energy and stress are their means, and any pair of numbers is in the order of the terminations.", "The slab is bare and stoichiometric. A learned potential (PET-OMat) chose its cut.", "The values leave out spin–orbit coupling.", "The remaining notes are on the crystal's structure and ground state.", "The gap in r²SCAN is typically 20 to 30% too narrow, by our tests."], "caution": "Some of these results are doubtful; see the notes after them.", "structure": {"cell": {"a": 5.238, "c": 14.04}, "sites": [["Mg", "6a", 0, 0, 0], ["Sn", "6a", 0, 0, 0.2091], ["O", "18b", 0.0355, 0.3635, 0.2741]], "relaxed_in": "r²SCAN", "starting_structure": "a calculated one from the Alexandria database", "slab": {"atoms": 60, "thickness_A": 16.7, "surface_cell": {"a": 5.24, "b": 7.65, "gamma": 90.0}}}, "values": {"mean_surface_energy_J_per_m2": null, "ionisation_energy_eV": null, "electron_affinity_eV": null}, "ground_state": {"method": "r²SCAN", "program": "dft", "energy_above_hull_meV_per_atom": 6, "magnetic_order": "none"}, "notes_on_the_results": {"notes": ["As cut, the slab has an electric field inside, from a polar cut or from charge that passes between its sides, and it wasn't relaxed. Another termination of this face needn't have one. Such a field tilts a slab's levels, and makes its energy depend on its thickness. So its figures are unreliable, and none is given as a value."], "on_the_method": {"known_error": "None applies, since it gives no value."}}, "run_times": {"this_property": ["The learned potential PET-OMat, first guess at the structure, which DFT may not use (10 atoms): 11 s on 4 vCPUs (AMD EPYC).", "The learned potential PET-OMat, screening and relaxations of candidate slabs, 5 runs (at most 128 atoms): from 52 s (1 face) to 6.6 min (13 faces) on 16 vCPUs, summing to 11 min.", "r²SCAN relaxation in a fixed cell, 2 runs (9 k-points, cell with vacuum): 26 s (40 atoms, 6 steps) and 30 s (60 atoms, 4 steps) on 16 vCPUs (AMD EPYC).", "r²SCAN single point, 16 runs: from 14 s (50 atoms, 16 k-points, cell with vacuum) to 3.1 min (60 atoms, 88 k-points, cell with vacuum) on 16 vCPUs (AMD EPYC), summing to 14 min.", "r²SCAN single point, 6 runs: from 9 s (10 atoms, 120 k-points) to 31 s (40 atoms, 6 k-points, cell with vacuum) on 4 vCPUs (AMD EPYC), summing to 86 s.", "r²SCAN single point with band energies (60 atoms, 12 k-points, bands at 29 k-points, cell with vacuum): 51 s on 16 vCPUs (AMD EPYC).", "r²SCAN single point with band energies (10 atoms, 4×4×4 k-mesh, bands at 1 k-point): 7 s on 4 vCPUs (AMD EPYC).", "HSE06 single point with band energies (10 atoms, 4×4×4 k-mesh, bands at 2 k-points): 14 s on 16 vCPUs (AMD EPYC).", "HSE06 single point (40 atoms, 6 k-points, cell with vacuum): 4.3 min on 16 vCPUs (AMD EPYC).", "Together these used 8.6 vCPU-hours.", "These runs were for 6 cuts of its faces together."]}}